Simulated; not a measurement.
{"formula": "Y4RhAl", "space_group": "F-43m", "property": "phonon spectrum", "method": {"name": "harmonic phonons by finite displacements in r²SCAN", "program": "The DFT code for the forces and phonopy 4.13 for the interpolation, with our own scripts for the force constants and sums", "known_error": "In our tests on crystals that r²SCAN makes metals without moments, the entropy at 298 K was typically 2% from the measured one and at worst 13% too low (13 crystals), the highest optical frequency at Γ, without any longitudinal shift, typically 4% and at worst 14% (14), and the zone's boundary wasn't tested."}, "notes": ["The force constants are from frozen waves at 3 distinct wavevectors, on a superlattice that is at least 19 Å across.", "The electrons are smeared by 0.15 eV, which weakens any anomaly that comes from the Fermi surface.", "The sums over the modes are given whether or not the crystal survives to each temperature, and leave out anharmonicity, thermal expansion and the electrons' part.", "The k-points can move a metal's low modes far: in our tests a denser mesh raised one by half in one metal, and made a large imaginary one real in another.", "An instability that the Fermi surface causes between the calculated wavevectors could be missed, as could a weak one to a uniform strain.", "The Debye temperature is that of a Debye spectrum with the same mean frequency, and can lie far from the usual one, which rests on the sound waves.", "The dispersion's lines are in the reciprocal axes of the conventional cell, and run from Γ up to the wave that doubles the primitive cell. A point with * is interpolated, which is least sure for the lowest branches, and can make a real mode imaginary."], "values": {"has_imaginary_modes": false, "highest_frequency_cm-1": 241, "optical_frequencies_at_gamma_cm-1": [56, 56, 67, 67, 67, 74, 74, 74, 83, 83, 83, 87, 87, 87, 94, 94, 99, 99, 99, 104, 106, 106, 106, 111, 111, 123, 123, 123, 128, 128, 128, 134, 134, 134, 141, 144, 144, 144, 145, 145, 145, 148, 148, 148, 150, 157, 157, 157, 165, 165, 165, 172, 172, 172, 182, 182, 182, 185, 185, 185, 185, 185, 185, 201, 201, 208, 208, 208, 241], "frequencies_at_zone_boundary_cm-1": {"L": [45, 45, 53, 53, 63, 65, 65, 76, 76, 78, 78, 80, 80, 84, 89, 89, 92, 92, 92, 97, 97, 98, 101, 105, 105, 109, 109, 110, 115, 116, 119, 119, 127, 128, 128, 134, 134, 134, 137, 142, 142, 144, 144, 148, 151, 154, 154, 154, 160, 160, 160, 162, 163, 163, 169, 169, 175, 180, 180, 184, 185, 186, 186, 189, 189, 192, 198, 198, 208, 208, 208, 238], "X": [47, 47, 56, 56, 60, 68, 68, 75, 76, 79, 82, 82, 83, 84, 88, 88, 90, 93, 93, 96, 98, 100, 100, 101, 103, 109, 110, 114, 114, 117, 117, 121, 122, 131, 131, 133, 135, 135, 136, 140, 140, 140, 146, 146, 147, 147, 153, 153, 156, 156, 160, 168, 168, 168, 170, 170, 177, 177, 182, 182, 186, 186, 187, 190, 193, 193, 197, 199, 206, 206, 209, 238]}, "dispersion_cm-1": {"(ζ, 0, 0)": {"ζ = 0": [0, 0, 0, 56, 56, 67, 67, 67, 74, 74, 74, 83, 83, 83, 87, 87, 87, 94, 94, 99, 99, 99, 104, 106, 106, 106, 111, 111, 123, 123, 123, 129, 129, 129, 134, 134, 134, 141, 144, 144, 144, 145, 145, 145, 148, 148, 148, 150, 157, 157, 157, 165, 165, 165, 172, 172, 172, 182, 182, 182, 185, 185, 185, 185, 185, 185, 201, 201, 208, 208, 208, 241], "ζ = 1/2*": [29, 29, 54, 57, 62, 62, 65, 73, 73, 74, 79, 79, 80, 84, 86, 88, 88, 89, 92, 97, 98, 98, 104, 105, 105, 108, 110, 113, 118, 118, 128, 128, 128, 128, 131, 134, 134, 134, 136, 139, 141, 141, 145, 146, 146, 153, 154, 155, 156, 156, 163, 163, 164, 164, 170, 170, 175, 179, 182, 182, 186, 186, 186, 187, 190, 190, 199, 200, 207, 207, 208, 239], "ζ = 1": [47, 47, 56, 56, 60, 68, 68, 75, 76, 79, 82, 82, 83, 84, 88, 88, 90, 93, 93, 96, 98, 100, 100, 101, 103, 109, 110, 114, 114, 117, 117, 121, 122, 131, 131, 133, 135, 135, 136, 140, 140, 140, 146, 146, 147, 147, 153, 153, 156, 156, 160, 168, 168, 168, 170, 170, 177, 177, 182, 182, 186, 186, 187, 190, 193, 193, 197, 199, 206, 206, 209, 238]}, "(ζ, ζ, 0)": {"ζ = 0": [0, 0, 0, 56, 56, 67, 67, 67, 74, 74, 74, 83, 83, 83, 87, 87, 87, 94, 94, 99, 99, 99, 104, 106, 106, 106, 111, 111, 123, 123, 123, 129, 129, 129, 134, 134, 134, 141, 144, 144, 144, 145, 145, 145, 148, 148, 148, 150, 157, 157, 157, 165, 165, 165, 172, 172, 172, 182, 182, 182, 185, 185, 185, 185, 185, 185, 201, 201, 208, 208, 208, 241], "ζ = 1/2*": [41, 42, 58, 60, 61, 65, 69, 70, 73, 75, 76, 78, 82, 83, 85, 88, 89, 93, 95, 95, 100, 101, 103, 106, 106, 108, 109, 111, 118, 118, 119, 122, 124, 128, 129, 131, 133, 135, 136, 138, 142, 144, 146, 148, 148, 152, 154, 155, 158, 160, 161, 163, 163, 165, 169, 170, 176, 180, 181, 183, 184, 186, 187, 187, 190, 191, 198, 199, 207, 207, 208, 238], "ζ = 1": [47, 47, 56, 56, 60, 68, 68, 75, 76, 79, 82, 82, 83, 84, 88, 88, 90, 93, 93, 96, 98, 100, 100, 101, 103, 109, 110, 114, 114, 117, 117, 121, 122, 131, 131, 133, 135, 135, 136, 140, 140, 140, 146, 146, 147, 147, 153, 153, 156, 156, 160, 168, 168, 168, 170, 170, 177, 177, 182, 182, 186, 186, 187, 190, 193, 193, 197, 199, 206, 206, 209, 238]}, "(ζ, ζ, ζ)": {"ζ = 0": [0, 0, 0, 56, 56, 67, 67, 67, 74, 74, 74, 83, 83, 83, 87, 87, 87, 94, 94, 99, 99, 99, 104, 106, 106, 106, 111, 111, 123, 123, 123, 129, 129, 129, 134, 134, 134, 141, 144, 144, 144, 145, 145, 145, 148, 148, 148, 150, 157, 157, 157, 165, 165, 165, 172, 172, 172, 182, 182, 182, 185, 185, 185, 185, 185, 185, 201, 201, 208, 208, 208, 241], "ζ = 1/4*": [26, 26, 46, 59, 59, 65, 66, 66, 76, 76, 77, 78, 80, 80, 87, 87, 91, 91, 95, 95, 101, 101, 104, 104, 104, 109, 111, 111, 120, 121, 121, 125, 130, 130, 130, 132, 132, 135, 141, 141, 141, 146, 146, 148, 148, 152, 152, 155, 157, 159, 159, 163, 163, 164, 170, 170, 174, 181, 181, 182, 185, 186, 186, 187, 187, 189, 200, 200, 208, 208, 208, 239], "ζ = 1/2": [45, 45, 53, 53, 63, 65, 65, 76, 76, 78, 78, 80, 80, 84, 89, 89, 92, 92, 92, 97, 97, 98, 101, 105, 105, 109, 109, 110, 115, 116, 119, 119, 127, 128, 128, 134, 134, 134, 137, 142, 142, 144, 144, 148, 151, 154, 154, 154, 160, 160, 160, 162, 163, 163, 169, 169, 175, 180, 180, 184, 185, 186, 186, 189, 189, 192, 198, 198, 208, 208, 208, 238]}}, "density_of_states": {"bin_width_cm-1": 20, "percent_of_modes": [0, 1, 5, 11, 13, 13, 13, 14, 11, 14, 4, 1, 0]}, "mean_frequency_cm-1": 131, "mean_frequency_by_element_cm-1": {"Y": 122, "Rh": 108, "Al": 192}, "debye_temperature_of_the_mean_frequency_K": 252, "widest_gap_cm-1": 29, "branch_groups": [{"branches": 71, "range_cm-1": [0, 209], "kinetic_energy_percent": {"Y": 68, "Rh": 17, "Al": 16}}, {"branches": 1, "range_cm-1": [238, 241], "kinetic_energy_percent": {"Al": 99}}], "zero_point_energy_meV_per_atom": 24.4, "vibrational_free_energy_meV_per_atom": {"50 K": 24, "100 K": 19, "200 K": -5, "298 K": -39, "600 K": -190, "1000 K": -449}, "vibrational_entropy_J_per_K_mol_atoms": {"50 K": 4.7, "100 K": 14.6, "200 K": 29.2, "298 K": 38.6, "600 K": 55.7, "1000 K": 68.4}, "isochoric_heat_capacity_J_per_K_mol_atoms": {"50 K": 9.6, "100 K": 18.5, "200 K": 23.0, "298 K": 24.0, "600 K": 24.7, "1000 K": 24.9}, "isochoric_specific_heat_at_298_K_J_per_g_K": 0.297, "mean_on_site_force_constant_N_per_m": {"Y": 86, "Rh": 79, "Al": 60}, "rms_displacement_along_one_axis_at_298_K_Å": {"Y": 0.096, "Rh": 0.099, "Al": 0.101}, "rms_displacement_along_one_axis_at_0_K_Å": {"Y": 0.042, "Rh": 0.042, "Al": 0.059}}, "structure": {"cell": {"a": 13.52}, "sites": [["Y", "16e", 0.1015, 0.1015, 0.1015], ["Y", "24f", 0.3126, 0, 0], ["Y", "24g", 0.5574, 0.25, 0.25], ["Rh", "16e", 0.8921, 0.8921, 0.8921], ["Al", "16e", 0.3275, 0.3275, 0.3275]], "relaxed_in": "r²SCAN", "starting_structure": "a calculated one from the Materials Cloud three-dimensional crystals database, as copied in the data set Massive Atomic Diversity"}, "ground_state": {"method": "r²SCAN", "program": "dft", "energy_above_hull_meV_per_atom": 0, "magnetic_order": "none"}, "notes_on_the_results": {"notes": ["The zone's boundary is listed only where a wave doubles the cell. The softest mode there has 78% of its kinetic energy on Y and 16% on Rh, and moves the atoms mostly across the wavevector. Y moves furthest."]}, "run_times": {"this_property": ["r²SCAN single point, 39 runs: from 24 s (24 atoms, 6×6×6 k-mesh) to 6.7 min (48 atoms, 108 k-points) on 16 vCPUs, summing to 2.1 h.", "phonopy, phonon spectrum and thermal properties from given force constants (24 atoms): 1 s on 4 vCPUs (AMD EPYC).", "phonopy, phonon density of states from given force constants (24 atoms): 2 s on 4 vCPUs (AMD EPYC).", "phonopy, phonon dispersion from given force constants (24 atoms): 2 s on 4 vCPUs (AMD EPYC).", "Together these used 33 vCPU-hours."]}}